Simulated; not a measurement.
{"formula": "AgCo(SO4)2", "space_group": "P-1", "property": "surface energy and band edges", "of": {"face": "(-1 1 1)", "termination": "O, with O at 0.49 Å, S at 1.00 Å, O at 1.26 Å and O at 2.27 Å beneath it as cut"}, "method": {"name": "r²SCAN+U (U = 2.3 eV on Co) on a slab", "program": "dft"}, "notes": ["The cut isn't flat, but goes round some atoms.", "The cut breaks 21.8 Ag–O (2.75 to 3.01 Å) and 5.4 Co–O (2.00 Å) bonds per nm², for the two new faces together.", "In the slab's middle, the orbitals that have a U started from the crystal's own filling. Near its faces they went on from a thinner slab's, which had started from that too. The free atoms were slightly shaken. The outer ions' other fillings weren't searched, and one may lie lower.", "The slab is bare and stoichiometric. A learned potential (PET-OMat) chose its cut and starting positions, from which r²SCAN+U relaxed it, with its middle held.", "The remaining notes are on the crystal's structure and ground state.", "The crystal's structure is within 0.1 Å of space group R-3.", "In our tests on oxides, the gap in r²SCAN with a U missed measured ones by 0.5 eV on average, and was about as often too wide as too narrow.", "r²SCAN+U can choose the wrong magnetic order, or give one to a crystal that really has none.", "With a U, an order of the d orbitals can distort a crystal far more than it really does."], "caution": "Some of these results are doubtful; see the notes after them.", "values": {"surface_energy_J_per_m2": null, "ionisation_energy_eV": null, "electron_affinity_eV": null}, "structure": {"cell": {"a": 4.674, "b": 4.717, "c": 7.769, "alpha": 90.38, "beta": 107.23, "gamma": 119.66}, "sites": [["Ag", "1a", 0, 0, 0], ["Co", "1g", 0, 0.5, 0.5], ["S", "2i", 0.4884, 0.2404, 0.7324], ["O", "2i", 0.1567, 0.2408, 0.6627], ["O", "2i", 0.2464, 0.4955, 0.3357], ["O", "2i", 0.3793, 0.6929, 0.068], ["O", "2i", 0.4261, 0.9133, 0.663]], "relaxed_in": "r²SCAN+U (U = 2.3 eV on Co)", "starting_structure": "a calculated one from the Alexandria database", "slab": {"atoms": 120, "thickness_A": 19.0, "surface_cell": {"a": 7.79, "b": 9.44, "gamma": 89.9}}}, "ground_state": {"method": "r²SCAN+U", "program": "dft", "energy_above_hull_meV_per_atom": 46, "magnetic_order": "antiferromagnetic", "kind_of_order_is_decided_in_this_method": false}, "notes_on_the_results": {"notes": ["Those differ slightly, which adds to the error of any difference between the runs, and can by itself fail a check.", "The slab, or the cell that it's set against, may not have kept the crystal's state of spins and orbitals. More than 3.5 Å below the face, neighbouring atoms move 0.7 Å against each other as the slab relaxes, so it may no longer be a piece of this crystal. So its figures are unreliable, and none is given as a value.", "The remaining notes are on the crystal's structure and ground state.", "The crystal's relaxation began in space group R-3 with 12 atoms in the primitive cell, and didn't keep that symmetry.", "Another structure of this formula, one built by analogy with a form of AgRhS₂O₈, in space group C2/m, lies 43 meV per atom below the crystal."], "on_the_method": {"known_error": "None applies, since it gives no value."}}, "run_times": {"this_property": ["The learned potential PET-OMat, first guess at the structure, which DFT may not use (24 atoms): 16 s on 4 vCPUs (AMD EPYC).", "The learned potential PET-OMat, screening and relaxations of candidate slabs, 6 runs: from 9 s (at most 96 atoms) to 17 min (at most 96 atoms, 12 faces) on 16 vCPUs, summing to 42 min.", "r²SCAN+U single point, 12 runs (spin-polarised): from 17 s (24 atoms, 108 k-points) to 13 min (72 atoms, 84 k-points, cell with vacuum) on 16 vCPUs, summing to 48 min.", "r²SCAN+U single point, 2 runs (spin-polarised, cell with vacuum): 14 min (72 atoms, 84 k-points) and 33 min (288 atoms, 6 k-points) on 32 vCPUs (AMD EPYC).", "r²SCAN+U relaxation in a fixed cell, 10 runs (spin-polarised): from 2.7 min (48 atoms, 15 k-points, cell with vacuum, 14 steps) to 36 min (120 atoms, 9 k-points, cell with vacuum, 13 steps) on 16 vCPUs, summing to 2.4 h.", "r²SCAN+U single point with band energies, 4 runs (spin-polarised): from 12 s (24 atoms, 72 k-points, bands at 1 k-point) to 12 min (144 atoms, 12 k-points, bands at 17 k-points, cell with vacuum) on 16 vCPUs, summing to 17 min.", "r²SCAN+U relaxation in a fixed cell, with its SCF unconverged (72 atoms, 9 k-points, spin-polarised, cell with vacuum): 12 min on 16 vCPUs (AMD EPYC).", "r²SCAN+U relaxation in a fixed cell (72 atoms, 9 k-points, spin-polarised, cell with vacuum, 24 steps): 3.8 h on 32 vCPUs (AMD EPYC).", "r²SCAN+U single point, out of memory (288 atoms, 18 k-points, spin-polarised, cell with vacuum): 15 s on 32 vCPUs (Intel Xeon).", "HSE06 single point with band energies (24 atoms, 30 k-points, bands at 4 k-points, spin-polarised): 87 s on 16 vCPUs (AMD EPYC).", "Together these used 217 vCPU-hours.", "These runs were for 4 cuts of its faces together."]}}